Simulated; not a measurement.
{"formula": "BaYGa3O7", "space_group": "Cmm2", "property": "spin–orbit splittings at the band edges", "method": {"name": "r²SCAN with spin–orbit coupling", "program": "dft", "known_error": "In our tests on 11 semiconductors with no atom heavier than tellurium, r²SCAN's split-off energies were typically 5% under the measured ones (in Carrier and Wei, arXiv:cond-mat/0403409), while its gaps are usually too narrow, and its spin splittings have had only one test against measurement (Sakano et al., arXiv:1205.3005)."}, "notes": ["The bands, and so the gap, were made self-consistent with spin–orbit coupling, with no atom moved.", "The remaining notes are on the crystal's structure and ground state.", "The gap in r²SCAN is typically 20 to 30% too narrow, by our tests."], "structure": {"cell": {"a": 11.159, "b": 11.625, "c": 5.322}, "sites": [["Ba", "4e", 0, 0.1613, 0], ["Y", "4d", 0.3436, 0, 0.0292], ["Ga", "4c", 0.25, 0.25, 0.4861], ["Ga", "4d", 0.1563, 0, 0.4761], ["Ga", "4e", 0, 0.3638, 0.5378], ["O", "2a", 0, 0, 0.3738], ["O", "2b", 0, 0.5, 0.7247], ["O", "4d", 0.1741, 0, 0.8101], ["O", "4e", 0, 0.3814, 0.1981], ["O", "8f", 0.1265, 0.2913, 0.6898], ["O", "8f", 0.2252, 0.1199, 0.2887]], "relaxed_in": "r²SCAN", "starting_structure": "a guess, made by putting other elements into a known structure and scaling its cell"}, "values": {"r²SCAN_gap_without_the_coupling_eV": 3.97, "r²SCAN_gap_with_the_coupling_eV": 3.96, "valence_top_at": "Γ", "conduction_bottom_at": "Γ", "valence_spin_splitting_meV": 0, "valence_spin_splitting_coefficient_α_eV_Å": 0.05, "conduction_spin_splitting_meV": 0, "conduction_spin_splitting_coefficient_α_eV_Å": "under 0.05"}, "ground_state": {"method": "r²SCAN", "program": "dft", "energy_above_hull_meV_per_atom": 34, "magnetic_order": "none"}, "notes_on_the_results": {"notes": ["Without the coupling, neither edge is a threefold level that lies clear of the other bands, so no split-off energy is given.", "Spins at the valence edge: the band's two branches lie within 1 meV of each other. Near Γ they part by 2αk, with a linear coefficient α of 0.05 eV Å along [0 1 0] and next to nothing across it. The spins keep mostly to one axis, along [1 0 0]. Their component along it makes up 100% of their squared length, with each direction of k weighted by its splitting squared. Rashba's pattern makes up 44% of the spins' squared length, with the same weights.", "Spins at the conduction edge: the band's two branches lie within 1 meV of each other. Near Γ they have no splitting that is linear in k, or one with a coefficient under 0.05 eV Å."]}, "run_times": {"this_property": ["r²SCAN+SOC single point with band energies (24 atoms, 24 k-points, with a search for the band edges over many further k-points): 98 s on 16 vCPUs (AMD EPYC)."]}}